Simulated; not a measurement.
{"formula": "CsAuI2Cl", "space_group": "I4/mmm", "property": "refractive index and optical absorption", "method": {"name": "r²SCAN+rVV10 by independent particles, moved to HSE06's gap, without excitons, local fields, phonons or spin–orbit coupling", "program": "dft", "known_error": "In our tests on 54 crystals with direct gaps over 1.2 eV, it missed the refractive index measured below the gap by 3% on average, while Abbe numbers were about a quarter too high, and absorption near the edge was often only half the measured."}, "notes": ["If p, d or f levels of Au and I form a band edge, spin–orbit coupling mixes them, which can shrink the spread between polarisations.", "Coordinates of k are in the reciprocal axes of the conventional cell."], "caution": "Some of these results are doubtful; see the notes after them.", "structure": {"cell": {"a": 8.15, "c": 11.101}, "sites": [["Cs", "4d", 0, 0.5, 0.25], ["Au", "2a", 0, 0, 0], ["Au", "2b", 0, 0, 0.5], ["I", "8h", 0.2323, 0.2323, 0], ["Cl", "4e", 0, 0, 0.291]], "relaxed_in": "r²SCAN+rVV10", "starting_structure": "a calculated one, made by putting other elements into a structure from the Materials Project or the Crystallography Open Database and relaxing it with the learned potential PET-OMat"}, "values": {"refractive_index_at_long_wavelengths": 3.22, "electronic_permittivity": 11.1, "refractive_index_at_589_nm": 1.33, "refractive_index_at_589_nm_by_polarisation": {"across c": 0.91, "along c": 2.17}, "birefringence_at_long_wavelengths": 1.794, "birefringence_at_589_nm": 1.26, "abbe_number": null, "onset_of_direct_absorption_at_1_per_μm_eV": 0.85, "onset_above_band_gap_eV": 0.03, "onset_of_direct_absorption_at_10_per_μm_eV": 0.91, "direct_absorption_at_589_nm_per_μm": 35, "efficiency_of_an_ideal_solar_cell_0.5_μm_thick_by_direct_absorption_percent": 25.7}, "ground_state": {"method": "r²SCAN+rVV10", "program": "dft", "energy_above_hull_meV_per_atom": 5, "magnetic_order": "none"}, "notes_on_the_results": {"notes": ["Every transition is moved up by 0.27 eV, which makes the least direct gap 0.85 eV, as in HSE06. The band gap in HSE06 is 0.82 eV, and without phonons nothing is absorbed between the two.", "The transition across r²SCAN+rVV10's least direct gap, at a point near k = (0.47, 0, 0), is allowed: its Kane energy 2|p|²/m is 3.49 eV, as a mean over polarisations (5.2 across c and 0.00 along c).", "Some polarisation reaches 1 per μm at 0.85 eV, and at 2.06 eV all of them do, a spread of 1.22 eV. By axis, it is first reached at 0.85 eV across c and 2.06 eV along c.", "Up to 8 eV, the mean ε₂, smoothed by 0.1 eV, has peaks of 18 at 1.6 eV, 2.8 at 3.3 eV and 5.1 at 7.2 eV.", "Light of 589 nm lies above the direct gap, so the index there is the real part of a complex one, which we haven't tested and which can change fast with the wavelength. The mean index doesn't rise from 656 nm to 486, where it is 1.72 and 1.54, so it has no Abbe number.", "The mean indices, the absorption, its onsets and the efficiency are from n and k averaged over the three principal polarisations, whose permittivities are the eigenvalues of the complex tensor. The electronic permittivity is the mean of those eigenvalues in the static limit, and so needn't be the mean index squared. At 589 nm the three polarisations have indices of 0.91, 0.91 and 2.17, and coefficients 4πk/λ of 52, 52 and 1.1 per μm. Where the polarisations differ much, a real film or powder can be far from their mean, depending on its grains' size and orientation. For the first and second polarisations, ε₁ is negative, and a flat face would reflect 62% of the light, so the coefficient says how fast light dies away inside the crystal, and not how much of a beam is absorbed. Strong transitions at lower photon energies push at least one polarisation's ε₁ near or below zero there. Local fields and those transitions' lifetimes would move and weaken that resonance, so the values at this wavelength are only rough.", "Sunlight (AM1.5G) offers 53.4 mA/cm² above the band gap of 0.82 eV, of which a film 500 nm thick on a mirror, with no reflection at its front, absorbs 52.4. With only the radiative loss of a perfect absorber with that gap, a film's efficiency would be 25.7%.", "Spin–orbit coupling, which is left out, narrows the least direct gap by 0.09 eV, and may move the onsets by as much.", "The onsets share the error of HSE06's gap. In our one test on a compound with trivalent Cu, Ag or Au, the mixed-valent AgO, HSE06's gap was a few tenths of an eV narrower than the measured one. But that measurement is probably of its wider, direct gap, so the test may show no error. HSE06 often overstates other metals' gaps between d levels.", "The remaining notes are on the crystal's structure and ground state.", "In our tests on compounds of Rh, Ir, Pd, Pt or Au with oxygen or a halogen, so narrow a gap in r²SCAN+rVV10 was typically 45 to 65% narrower than HSE06's, which may itself be too wide."]}, "run_times": {"this_property": ["HSE06 single point with band energies (10 atoms, 75 k-points, bands at 4 k-points): 31 s on 16 vCPUs (AMD EPYC).", "r²SCAN+rVV10 single point with independent-particle optics (10 atoms, 5×5×5 k-mesh, 132 bands, k·p interpolation between the k-points): 90 s on 4 vCPUs (Intel Xeon).", "r²SCAN+rVV10 single point with independent-particle optics (10 atoms, 5×5×5 k-mesh, 1 k-point for the optics, 18 empty bands): 51 s on 4 vCPUs (Intel Xeon).", "Together these used 18 vCPU-minutes."]}}